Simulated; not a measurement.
{"material": "amorphous SiO₂/largely crystalline HfO₂ with an oxide layer of 50% Sc and 50% Sr", "family": "dipole layers between amorphous silica and largely crystalline hafnia", "design": {"dopant": "Sr", "codopant": "Sc", "share": 50}, "added_cations_1e14_per_cm2": {"Sc": 3.63, "Sr": 3.63}, "method": "Learned potentials made this structure. NEP89 quenched the two films, and PET-MAD relaxed them, and then, with every mass set to 25 u, melted the middle of the stack at 5000 K, held it at 3200 K for 4.5 ps, cooled it to 1400 K in 9 ps and then to 100 K, and relaxed it. r²SCAN at 500 eV (PAW, Γ point, dipole correction) then relaxed it for up to 12 steps, towards 0.12 eV/Å. Atoms tagged 0 stayed where the potentials put them, and those tagged 2 moved as one body. The undoped stacks' and crystalline oxides' values were calculated beforehand in the DFT code, with the same PAW files. A threshold shift is the vacuum step of a blank, which is the same stack with a layer of HfO₂, less this stack's.", "check_against_measurements": "This method missed its check: for six elements, differences between mean shifts were 0.32 V off, where 0.25 was allowed and predicting no change gives 0.44. That supports a large change's direction, and not its size. The other quantities are unchecked. Measured with Sc alone, in other stacks: −0.05 V for a whole film of its oxide, with fixed charge taken out (Adachi et al., ECS Transactions 11(4), 157, 2007). Measured with Sr alone, in other stacks: the most negative of five caps of unknown dose (Kirsch et al., Applied Physics Letters, 2008), whose shifts were 0.25 to 0.6 V in size (Sivasubramani et al., VLSI Symposium 2007).", "limits": "There is no silicon channel, gate metal or fixed charge, and the layer was put at the interface by hand. The potentials have no explicit long-range electrostatics. PET-MAD's energies favour large dipoles more than r²SCAN's do, so it probably exaggerates differences between layers. The slab's free faces can set its gap. The melt's height is fixed by an assumed volume for each oxide, which the added thickness mostly repeats.", "note": "This is one small glass. Its step scatters from glass to glass by 0.6 to 1.2 V, depending on the layer, so only the mean of many is a prediction. A state's shares are as the DFT code divides it among the atoms, and another division would give other shares.", "zero_of_the_shifts": "The blank only adds HfO₂ to HfO₂, which should shift nothing, yet its vacuum step lies 0.26 ± 0.05 V from that of the stack with no layer, for an unknown cause. So the zero of these shifts is unsure by about that much, and those from the blank were mostly more negative than the measured ones.", "threshold_shift_of_all_cells_V": {"mean": -0.715, "standard_error": 0.079, "cells": 128, "mean_from_the_stack_with_no_layer": -0.45}, "r2SCAN": {"vacuum_step_hafnia_less_silica_eV": -0.432, "slab_gap_eV": 4.04, "highest_filled_state_shares": {"Si": 0.0, "O": 0.96, "Hf": 0.04, "Sr": 0.0, "Sc": 0.0}, "lowest_empty_state_shares": {"Si": 0.04, "O": 0.26, "Hf": 0.0, "Sr": 0.01, "Sc": 0.69}, "threshold_shift_V": -1.095, "largest_force_left_eV_per_angstrom": 0.114, "dopants": {"Sc": {"effective_coordination_number": 4.38, "oxygen_bond_angstrom": 2.026, "share_of_its_oxygens_on_Si": 0.62, "share_of_its_oxygens_on_Hf": 0.44}, "Sr": {"effective_coordination_number": 5.3, "oxygen_bond_angstrom": 2.54, "share_of_its_oxygens_on_Si": 0.63, "share_of_its_oxygens_on_Hf": 0.53}}, "Si_O_Si_bridges": 40, "oxygens_on_one_Si": 16, "O_O_bonds": 0}, "structure_from_the_learned_potentials": {"cell_angstrom": [10.5, 10.5, 29.0], "elements": "Si Si O O Si O Si O Si Si O O O O O O Si O O Si O O Si O O O O O Si O O O O Si O O Si Si O O Si O Si Si O O Si Si O O O O O O Si O O O O O O O Si O O Si O Si Si O O Si O O O Hf Hf O Hf Hf O Hf Hf O O O O O O Hf O O O O O O O O O Hf Hf O O O Hf Hf O O O Hf O O O O Hf O Hf O O Hf Hf O Hf Hf Hf Hf O O O O O Hf O Hf O O O O O Hf O O O Hf O O Sr O O O Sr O Sc O Sc O Sr Sr O Sc Sc O", "tags": "101011110001111000100001101100000001100111100011101010011100011000010001112212221112122122111221222121121112122221211122121121211122221121211122111111111111111111", "positions_angstrom": [[2.952, 0.619, 16.336], [3.743, 7.962, 6.191], [8.655, 6.354, 16.489], [6.683, 7.696, 8.086], [10.051, 6.787, 15.696], [1.222, 7.733, 9.584], [5.9, 9.571, 12.094], [2.712, 5.621, 9.219], [7.82, 4.75, 7.244], [2.595, 2.684, 7.521], [5.491, 1.182, 6.358], [4.936, 0.191, 12.81], [5.024, 5.437, 12.596], [7.433, 9.575, 12.585], [6.045, 9.988, 10.494], [7.615, 5.301, 8.763], [2.109, 6.927, 8.501], [10.08, 1.79, 8.357], [6.29, 6.67, 10.548], [6.416, 6.373, 8.971], [4.412, 10.348, 8.32], [3.906, 3.559, 7.84], [4.159, 0.345, 6.783], [5.239, 8.114, 12.412], [2.507, 4.567, 12.502], [9.396, 4.462, 7.081], [4.44, 2.805, 12.67], [4.119, 1.191, 10.578], [6.806, 7.455, 6.474], [1.114, 6.364, 7.369], [6.284, 1.548, 8.854], [2.072, 2.208, 8.957], [2.573, 7.153, 5.339], [4.028, 4.717, 8.961], [5.128, 5.672, 8.308], [0.351, 1.526, 10.89], [0.007, 8.795, 9.332], [6.64, 1.864, 7.289], [7.368, 5.939, 6.219], [10.483, 2.259, 13.503], [0.722, 1.18, 12.467], [7.292, 6.602, 13.078], [8.713, 2.238, 13.597], [9.496, 8.738, 6.546], [3.752, 9.564, 5.891], [1.523, 3.654, 6.847], [3.935, 1.347, 12.195], [0.782, 1.295, 9.333], [4.37, 4.15, 10.434], [0.493, 5.216, 5.151], [9.797, 5.984, 14.261], [6.892, 3.44, 7.012], [5.851, 4.235, 18.278], [9.544, 8.254, 8.108], [1.056, 6.641, 5.777], [9.525, 8.964, 10.577], [2.349, 1.14, 12.62], [0.858, 10.192, 9.082], [3.296, 7.754, 7.756], [2.926, 1.389, 6.63], [8.011, 1.134, 6.891], [8.223, 1.126, 14.671], [3.979, 4.287, 12.034], [10.473, 7.84, 5.594], [5.292, 7.533, 5.859], [9.605, 1.288, 6.863], [10.063, 10.273, 6.481], [5.201, 0.538, 9.556], [0.107, 3.94, 6.143], [7.954, 8.522, 6.004], [10.096, 2.412, 5.755], [5.984, 6.655, 12.144], [2.012, 1.96, 16.217], [0.619, 9.353, 20.178], [1.934, 4.066, 22.032], [8.654, 0.565, 23.414], [7.117, 2.353, 18.446], [4.653, 7.571, 21.838], [3.407, 0.567, 23.423], [6.068, 2.317, 22.313], [3.298, 5.832, 19.591], [1.948, 9.247, 18.412], [1.87, 2.373, 18.457], [9.905, 4.069, 21.827], [0.626, 0.551, 18.218], [9.904, 0.568, 21.831], [4.703, 2.32, 23.79], [5.87, 9.305, 20.118], [4.653, 0.571, 21.835], [0.821, 5.817, 22.313], [6.263, 5.505, 16.001], [8.634, 6.069, 19.391], [8.595, 2.297, 19.909], [9.902, 7.568, 21.828], [1.934, 7.569, 22.033], [3.347, 3.816, 17.951], [9.952, 2.32, 23.788], [7.512, 9.318, 23.837], [7.511, 5.813, 23.842], [7.008, 9.468, 18.286], [6.068, 9.317, 22.315], [0.569, 2.332, 20.108], [3.271, 2.31, 19.967], [2.261, 2.317, 23.849], [10.006, 7.509, 19.764], [9.695, 0.561, 19.639], [3.386, 7.702, 17.887], [2.262, 9.318, 23.848], [0.84, 7.558, 18.27], [3.406, 7.567, 23.425], [7.183, 0.567, 22.022], [4.653, 4.075, 21.838], [1.933, 0.567, 22.035], [3.355, 9.321, 19.862], [0.821, 2.317, 22.317], [5.832, 2.366, 20.138], [7.292, 5.721, 17.929], [6.151, 7.504, 18.18], [9.953, 9.313, 23.788], [8.657, 7.564, 23.414], [9.799, 4.111, 19.613], [7.51, 2.315, 23.836], [4.45, 0.598, 19.755], [4.6, 7.507, 19.663], [0.82, 9.316, 22.316], [2.257, 5.801, 17.714], [7.184, 4.067, 22.023], [10.022, 8.341, 15.339], [8.346, 0.678, 17.945], [3.221, 0.651, 18.013], [7.18, 7.565, 22.03], [3.406, 4.067, 23.424], [9.952, 5.814, 23.785], [8.656, 4.064, 23.412], [8.392, 3.944, 18.034], [2.081, 9.738, 16.315], [4.703, 5.818, 23.799], [3.46, 5.518, 16.105], [2.26, 5.818, 23.844], [4.44, 4.135, 19.768], [0.492, 5.756, 20.27], [5.766, 5.832, 20.234], [4.705, 9.32, 23.794], [6.066, 5.815, 22.321], [8.274, 3.678, 14.087], [6.678, 9.429, 16.297], [4.8, 7.679, 15.904], [5.831, 0.61, 18.292], [0.884, 6.046, 16.208], [10.373, 10.34, 12.76], [10.147, 0.13, 15.89], [6.237, 2.487, 16.459], [6.317, 0.738, 15.553], [8.248, 1.874, 12.1], [7.825, 5.426, 14.651], [8.705, 9.104, 19.355], [9.438, 7.967, 12.913], [1.322, 4.281, 14.497], [0.803, 4.114, 18.205], [4.891, 4.067, 16.487], [8.694, 0.12, 11.451], [4.296, 0.555, 15.486]]}, "structure_after_r2SCAN": {"cell_angstrom": [10.5, 10.5, 29.0], "elements": "Si Si O O Si O Si O Si Si O O O O O O Si O O Si O O Si O O O O O Si O O O O Si O O Si Si O O Si O Si Si O O Si Si O O O O O O Si O O O O O O O Si O O Si O Si Si O O Si O O O Hf Hf O Hf Hf O Hf Hf O O O O O O Hf O O O O O O O O O Hf Hf O O O Hf Hf O O O Hf O O O O Hf O Hf O O Hf Hf O Hf Hf Hf Hf O O O O O Hf O Hf O O O O O Hf O O O Hf O O Sr O O O Sr O Sc O Sc O Sr Sr O Sc Sc O", "tags": "101011110001111000100001101100000001100111100011101010011100011000010001112212221112122122111221222121121112122221211122121121211122221121211122111111111111111111", "positions_angstrom": [[3.301, 0.956, 16.109], [3.743, 7.962, 6.191], [9.007, 6.673, 16.457], [6.683, 7.696, 8.086], [10.378, 7.022, 15.606], [1.225, 7.75, 9.574], [5.974, 9.562, 12.057], [2.708, 5.617, 9.217], [7.82, 4.75, 7.244], [2.595, 2.684, 7.521], [5.491, 1.182, 6.358], [4.974, 0.15, 12.74], [5.246, 5.394, 12.588], [7.506, 9.662, 12.529], [6.018, 9.915, 10.442], [7.615, 5.301, 8.763], [2.109, 6.927, 8.501], [10.08, 1.79, 8.357], [6.34, 6.705, 10.537], [6.416, 6.373, 8.971], [4.412, 10.348, 8.32], [3.906, 3.559, 7.84], [4.159, 0.345, 6.783], [5.383, 8.094, 12.468], [2.69, 4.626, 12.499], [9.396, 4.462, 7.081], [4.59, 2.807, 12.623], [4.166, 1.227, 10.549], [6.806, 7.455, 6.474], [1.114, 6.364, 7.369], [6.284, 1.548, 8.854], [2.072, 2.208, 8.957], [2.573, 7.153, 5.339], [4.028, 4.717, 8.961], [5.128, 5.672, 8.308], [0.432, 1.513, 10.854], [0.034, 8.833, 9.297], [6.64, 1.864, 7.289], [7.368, 5.939, 6.219], [10.674, 2.393, 13.411], [0.854, 1.251, 12.429], [7.501, 6.661, 13.018], [8.924, 2.427, 13.486], [9.496, 8.738, 6.546], [3.752, 9.564, 5.891], [1.523, 3.654, 6.847], [4.041, 1.362, 12.172], [0.8, 1.281, 9.299], [4.451, 4.169, 10.409], [0.493, 5.216, 5.151], [10.07, 6.155, 14.214], [6.892, 3.44, 7.012], [6.234, 4.463, 18.108], [9.544, 8.254, 8.108], [1.056, 6.641, 5.777], [9.582, 9.1, 10.539], [2.463, 1.172, 12.594], [0.916, 10.195, 8.985], [3.296, 7.754, 7.756], [2.926, 1.389, 6.63], [8.011, 1.134, 6.891], [8.462, 1.295, 14.538], [4.145, 4.298, 12.024], [10.473, 7.84, 5.594], [5.292, 7.533, 5.859], [9.605, 1.288, 6.863], [10.063, 10.273, 6.481], [5.218, 0.521, 9.549], [0.107, 3.94, 6.143], [7.954, 8.522, 6.004], [10.096, 2.412, 5.755], [6.152, 6.654, 12.148], [2.332, 2.275, 16.013], [1.077, 9.64, 19.94], [2.414, 4.36, 21.787], [9.133, 0.859, 23.169], [7.561, 2.657, 18.224], [5.132, 7.865, 21.593], [3.887, 0.862, 23.178], [6.548, 2.611, 22.068], [3.767, 6.133, 19.384], [2.381, 9.547, 18.177], [2.274, 2.657, 18.251], [10.384, 4.364, 21.583], [1.034, 0.836, 17.993], [10.383, 0.862, 21.586], [5.183, 2.615, 23.545], [6.329, 9.651, 19.878], [5.132, 0.865, 21.591], [1.3, 6.112, 22.068], [6.61, 5.812, 15.948], [9.076, 6.326, 19.285], [9.052, 2.586, 19.676], [10.382, 7.863, 21.584], [2.413, 7.863, 21.788], [3.728, 4.105, 17.758], [10.431, 2.614, 23.543], [7.991, 9.612, 23.592], [7.99, 6.107, 23.598], [7.436, 9.748, 18.061], [6.548, 9.612, 22.07], [1.02, 2.615, 19.892], [3.713, 2.586, 19.756], [2.74, 2.612, 23.604], [10.451, 7.792, 19.534], [10.132, 0.84, 19.415], [3.788, 7.998, 17.668], [2.741, 9.612, 23.603], [1.251, 7.879, 18.017], [3.885, 7.862, 23.18], [7.662, 0.861, 21.777], [5.133, 4.369, 21.593], [2.412, 0.862, 21.79], [3.81, 9.633, 19.618], [1.3, 2.611, 22.072], [6.287, 2.608, 19.905], [7.607, 6.018, 17.925], [6.529, 7.829, 17.99], [10.432, 9.608, 23.543], [9.136, 7.858, 23.17], [10.225, 4.417, 19.392], [7.989, 2.609, 23.592], [4.911, 0.9, 19.501], [5.012, 7.82, 19.432], [1.299, 9.611, 22.072], [2.653, 6.104, 17.511], [7.663, 4.362, 21.778], [10.374, 8.552, 15.159], [8.756, 0.963, 17.724], [3.626, 0.97, 17.774], [7.659, 7.859, 21.785], [3.885, 4.361, 23.179], [10.431, 6.109, 23.54], [9.136, 4.359, 23.168], [8.777, 4.271, 17.853], [2.482, 10.051, 16.076], [5.182, 6.112, 23.555], [3.842, 5.811, 15.932], [2.739, 6.112, 23.599], [4.832, 4.401, 19.557], [0.989, 6.055, 20.003], [6.28, 6.132, 19.944], [5.184, 9.614, 23.549], [6.545, 6.109, 22.076], [8.541, 3.872, 13.977], [7.058, 9.649, 16.101], [5.218, 7.919, 15.668], [6.236, 0.902, 17.949], [1.241, 6.297, 16.056], [10.482, 10.44, 12.773], [10.463, 0.33, 15.696], [6.699, 2.856, 16.253], [6.64, 1.019, 15.541], [8.433, 2.047, 11.998], [8.149, 5.6, 14.649], [9.16, 9.374, 19.092], [9.642, 8.055, 12.828], [1.524, 4.383, 14.497], [1.186, 4.373, 17.961], [5.27, 4.342, 16.308], [8.807, 0.238, 11.502], [4.647, 1.008, 15.269]]}, "run_times": ["melt and quench of 2 cells with the learned potential PET-MAD, 64 runs (162 atoms): 1,805 to 4,701 s each on 4 vCPUs (AMD EPYC, Intel Xeon).", "r²SCAN relaxation, 128 runs (162 atoms): 118 to 1,779 s each on 16 vCPUs (AMD EPYC, Intel Xeon).", "HSE06 single point, 4 runs (162 atoms): 430 to 992 s each on 16 vCPUs (AMD EPYC, Intel Xeon)."]}